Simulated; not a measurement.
{"formula": "Ba2Ni2Ge", "space_group": "R-3m", "property": "optical response and colour of a metal", "method": {"name": "r²SCAN+rVV10", "program": "dft", "known_error": "In our tests on 21 metals, its reflectance near 633 nm missed the measured one by 4 percentage points in the median, but by 19 to 28 in copper, TiN and AuAl₂, and in an earlier test by 38 in VN."}, "notes": ["The spectrum is that of independent particles, without local fields or spin–orbit coupling. The free electrons' damping isn't calculated, but taken as 0.1 eV. The transitions between bands are smeared by 0.1 eV, and their lifetimes, which would smooth peaks and dips, are left out.", "A reflectance is a flat surface's at normal incidence, and the colour is that of its mirror reflection in daylight. They and ε are means over polarisations. The film is free-standing and has that mean ε, and the sunlight is AM1.5G. The sphere is far smaller than the wavelength, and a value for a range is a mean over photon energy.", "These are the figures of the magnetic order that is given, and can change much with that order. The plasma energy and colour can be far off if the moments are false. Local fields would change ε most for light polarised perpendicular to its layers.", "The lowest plasmon is taken as the first energy at which ε₁ rises through zero with an ε₂ under 2, or under 5 if that zero is sharp. The strongest peak of energy loss can lie far higher. Over 8 eV ε₁ often grazes zero, so the plasmon can be many eV wide, and another zero could have counted. Its energy hasn't been tested against measurement.", "The remaining notes are on the crystal's structure and ground state.", "r²SCAN+rVV10 can give a metal moments that are too large, or that the real one lacks, and can choose the wrong order."], "caution": "The crystal's structure or ground state is in some doubt; see the notes after the results.", "values": {"unscreened_plasma_energy_of_free_electrons_eV": 3.46, "least_unscreened_plasma_energy_over_polarisations_eV": 1.58, "polarisation_of_plasmon_and_onset": "across c", "lowest_plasmon_eV": 9.9, "interband_onset_eV": null, "reflectance_percent": {"450 nm": 45, "550 nm": 44, "633 nm": 45, "650 nm": 47}, "permittivity_at_633_nm": {"ε1": -0.26, "ε2": 10}, "interband_ε2": {"0.5 eV": 44, "0.75 eV": 19, "1 eV": 13, "1.25 eV": 14, "1.5 eV": 13, "2 eV": 10, "3 eV": 7.6, "5 eV": 4.4}, "plasmonic_quality_−ε1/ε2_at_633_nm": 0.02, "colour_CIELAB": {"L*": 73, "a*": 0, "b*": -1, "C*": 1}, "sunlight_absorbed_by_an_opaque_piece_percent": 49, "daylight_through_a_10_nm_film_percent": 39, "width_of_hyperbolic_range_eV": 0.0, "absorption_of_a_small_sphere_in_water_um2_per_um3": {"400 to 700 nm": 25, "700 to 1350 nm": 8.4}, "mean_interband_ε2_from_800_to_2500_nm": 18}, "structure": {"cell": {"a": 4.138, "c": 27.609}, "sites": [["Ba", "6c", 0, 0, 0.4277], ["Ni", "6c", 0, 0, 0.3185], ["Ge", "3a", 0, 0, 0]], "relaxed_in": "r²SCAN+rVV10", "starting_structure": "a calculated one from the Alexandria database"}, "ground_state": {"method": "r²SCAN+rVV10", "program": "dft", "energy_above_hull_meV_per_atom": 95, "magnetic_order": "ferromagnetic", "kind_of_order_is_decided_in_this_method": false}, "notes_on_the_results": {"notes": ["The free electrons' plasma energy is 3.46 eV (4.1 across c and 1.6 along c). The plasmon is given for light polarised across c, where the crystal conducts best. That polarisation's ε₁ first rises through zero at 3.86 eV, but with an ε₂ of 4.7 that is too damped to count as a plasmon. With such a loss a zero counts only if its width is under a fifth of its energy, and this one's width is more than that energy. The lowest zero that is sharp, or has little loss, is the plasmon at 9.90 eV.", "For light polarised across c, the ε₂ of the transitions between bands is already over 1 at 0.3 eV, the lowest energy that is looked at, so no onset is given. A clear window, in which it stays under 1 just above the plasmon, is looked for only where the plasmon lies under 5 eV.", "At 633 nm, by axis, ε is −2.8 + 10i across c and 4.9 + 10i along c. Depending on the polarisation, it reflects 49% across c and 37% along c, a contrast of 12 points.", "The absorption of a small sphere of it in water has no strong, clear peak between 0.5 and 5 eV, but rises to 73 μm² per μm³ by 5 eV. The sphere's plasmon needs ε₁ near −3.5 and a small ε₂.", "From 0.52 eV to 3.42 eV, ε₁ is negative for one polarisation and positive for another, and that is the widest of several such stretches. But to count as hyperbolic it has to be larger in size than ε₂ in both, and no such range is 0.05 eV wide. Within that stretch it comes nearest at 1.08 eV, where ε is −9.3 + 14i across c and 7.9 + 12i along c.", "The remaining notes are on the crystal's structure and ground state.", "The magnetic order is undecided, since a rougher run with opposed spins, which are slight within the atomic spheres, ended near or below parallel spins and wasn't followed up."]}, "run_times": {"this_property": ["r²SCAN+rVV10 single point with independent-particle optics (5 atoms, 722 k-points, 361-point k-mesh for the optics, 95 bands, k·p interpolation between the k-points, spin-polarised): 94 s on 4 vCPUs (AMD EPYC)."]}}